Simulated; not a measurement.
{"what": "The least recoil energy that knocks SiCl off a surface, as in sputtering and in the ion step of plasma atomic layer etching", "surface": "bare Si(100), with buckled dimers (p(2×2)), then modified (added Cl: 8 in the cell, or 6.8 per nm²)", "kick": "It's given to the group SiCl, led by its Si, along the outward normal. All its atoms get the same velocity, whereas a real collision usually hits one. Of a recoil of the Si alone, only 44% would be the motion of the group as a whole, so its threshold could be quite different.", "series": "Other records change the material, its ending, the modifier, its coverage, the kicked atoms or the angle.", "method": "Born–Oppenheimer molecular dynamics in plane-wave PAW DFT, with r²SCAN in VASP, a cutoff of 400 eV and no dipole correction. It has a shifted 2×2 mesh, Gaussian smearing of 0.08 eV, whose free energy it follows, and the PAW files Cl, H and Si.", "search": "The kicked atoms are given one common velocity, and the rest start still, at 0 K. Velocity Verlet moves them on VASP's forces, with no thermostat and a time step that keeps each move under about 0.1 Å. As bonds stretch, the electrons are solved again from spin-polarised starts, and a lower state is taken. A trial near the threshold then goes back to about where that state became the lower. The energy that it still gains is added to the outward motion of the kicked atoms and their ligands. A trial ends once the leading atom has turned back, or has come clear, with whatever it carries, by 2.5 Å more than the covalent radii's sum and at least 4 Å, or by 0.8 Å less once it's over the whole slab and pulled by under 0.2 eV/Å. One that does neither in 1.6 ps or 700 steps, or that nears the slab's next image, counts as not leaving. One that is clear counts as leaving if it has energy to spare. That is its kinetic energy along the normal, less the binding that remains and the numerical drift of the total energy, of which a hot molecule, or one with atoms that weren't kicked, is charged only its rise's share. The binding comes from the slab and the fragment calculated apart, each neutral and as it stands. Kicks are tried until one that takes it off and one that doesn't lie within 6%. That assumes that a stronger kick never does less, which can fail where the atom runs into others or can take them with it. Where that seemed likely, a weaker kick was tried too.", "limits": "This is one site and one direction, and counts only the first flight. What leaves is taken to be neutral, and the electrons stay in their lowest state that was found. Their total spin is free to change, which a real flight may be too quick for, and would then cost more. There are no vibrations, which would spread the threshold, and no spin–orbit coupling, which would lower it for a heavy open-shell atom. It isn't the ion energy at which sputtering begins, since an ion passes on only part of its energy, and that has to be turned outwards.", "check_against_measurements": "Three thresholds in r²SCAN were checked against electron-beam damage. A threshold's largest part is the energy to free an atom, which was checked by 24 elements' cohesive energies, without zero-point or spin–orbit terms. In r²SCAN those are a mean of 0.36 eV (6%) off, and the differences between elements 0.51 eV (25%), of which 94% have the right sign. The three thresholds meet the marks that were set beforehand, but those differences miss theirs, of 20%, so a comparison between elemental solids is rough. Si's own cohesive energy is 4.67 eV, 0.2% over its sublimation enthalpy at 298 K (CODATA, 1989). Its bonds to other elements weren't checked.", "slab": "Cl₈H₁₆Si₅₆, over 118 Å². The slab was cut from the bulk crystal, with 7 atomic layers and an H-capped back. The lowest 2 layers and their H are held. Of the surface before its modification: The p(2×2) buckling stands in for the real face's closely related c(4×2). The modified layer is the lowest, in r²SCAN+rVV10 in our DFT code, of those that learned potentials proposed after 8,348 trial structures. A plasma leaves a layer that is less ordered, and often thicker. Its lattice is r²SCAN+rVV10's, from our DFT code. Its free atoms were relaxed in r²SCAN in VASP, to a largest force of 0.03 eV/Å.", "threshold_in_r²SCAN": {"eV": 9.3, "between_eV": [9.029, 9.526], "found": "where the spare energy vanishes, by interpolation", "the_Si_leaves_just_above_it_as": "SiCl", "ratio_to_the_frozen_removal_energy": 1.49}, "the_kicked_atoms": {"about": "In r²SCAN, before the kick. Bonds are judged by distance, up to 1.25 times the covalent radii's sum, but none is counted between a compound's cations, and only one for an H on a non-metal. Bader's charges scatter by about 0.1 e between like atoms, and divide a bond between the host's own atoms unreliably.", "kicked_mass_Da": 63.5, "depth_of_the_Si_under_the_highest_atom_Å": 1.94, "bonds_to_the_rest_Å": {"Si–Si": [2.35, 2.35, 2.42]}, "bonds_within_the_group_Å": {"Si–Cl": [2.06]}, "Bader_charges_e": {"the_kicked_Si": 0.68, "the_whole_group": -0.05, "mean_of_the_atoms_that_hold_it": {"Si": 0.28}}, "the_slab's_gap_on_these_k_points_eV": 1.53}, "frozen_removal_energy": {"about": "The energy to take the kicked atoms far away with every atom frozen, theirs and the slab's, as single points on the r²SCAN structure. The slab and the free atoms are each neutral, and each the lowest that a few starting spins led to. The other methods start from r²SCAN's electronic states, and only rVV10 has long-range dispersion. Nothing relaxes, so it's more than a desorption energy.", "eV": {"r²SCAN": 6.24, "r²SCAN+rVV10": 6.5, "PBEsol": 6.16, "RPBE": 5.38, "HSE06": 6.27}, "the_methods": "agree that it costs energy", "spread_eV": 1.12, "spread_%_of_r²SCAN's": 18.0, "moments_in_r²SCAN_μB": {"free SiCl": 1, "the slab that is left": 1.0}}, "trials_in_r²SCAN": [{"kick_eV": 9.029, "outcome": "SiCl comes clear, but would fall back", "after_fs": 225, "steps_calculated": 73, "highest_rise_of_the_group's_centre_Å": 3.85, "kinetic_energy_along_the_normal_eV": 0.02, "binding_that_remains_eV": 0.2, "spare_eV": -0.27, "gained_by_changes_of_spin_state_eV": 0.01, "drift_of_the_total_energy_%_of_the_kick": 1.8}, {"kick_eV": 9.526, "outcome": "SiCl leaves", "after_fs": 177, "steps_calculated": 65, "highest_rise_of_the_group's_centre_Å": 4.31, "kinetic_energy_along_the_normal_eV": 0.51, "binding_that_remains_eV": 0.2, "spare_eV": 0.23, "gained_by_changes_of_spin_state_eV": 0.04, "drift_of_the_total_energy_%_of_the_kick": 1.0}], "the_slowest_flight_that_left": {"about": "In r²SCAN, after the kick of 9.526 eV. The rise, the kinetic energy and the pull are along the normal, for the centre of mass of the kicked atoms with any ligands that hung on them, less any that have broken away. Their moment is that within the PAW spheres, which hold only part of it.", "columns": ["fs", "rise_Å", "kinetic_energy_eV", "the_cell's_potential_energy_eV", "pull_back_eV_per_Å", "moment_μB"], "rows": [[9.72, 0.51, 8.56, 0.94, 3.42, 0.0], [20.2, 1.01, 6.45, 2.77, 4.7, 0.0], [33.85, 1.55, 3.97, 4.8, 3.85, 0.0], [50.62, 2.07, 2.57, 6.03, 1.79, 0.0], [69.29, 2.55, 1.84, 6.54, 1.45, 0.0], [91.63, 3.03, 1.25, 6.56, 1.03, 0.0], [120.14, 3.53, 0.83, 7.16, 0.69, 0.16], [153.33, 4.01, 0.59, 7.29, 0.34, 0.24]], "hardest_pull_eV_per_Å": 4.79, "at_a_rise_of_Å": 1.17, "as_SiCl_comes_clear": {"angle_from_the_normal_deg": 31, "kinetic_energy_of_its_sideways_motion_eV": 0.18, "kinetic_energy_of_its_rotation_and_vibration_eV": 0.52, "kinetic_energy_of_the_slab_eV": 1.09, "largest_move_of_an_atom_of_the_slab_Å": 1.08}}, "tests_of_the_method": {"The frozen removal energy in r²SCAN on a Γ-centred 3×3 mesh": {"eV": 6.23, "difference_eV": 0.0, "difference_%": 0.0}, "The frozen removal energy in r²SCAN with harder or semicore PAW files at 600 eV": {"eV": 6.23, "difference_eV": 0.0, "difference_%": 0.0}}, "structure": {"about": "In Å, with atoms counted from 0.", "cell": [[10.872, 0.0, 0.0], [0.0, 10.872, 0.0], [0.0, 0.0, 24.9]], "symbols": ["Si", "Si", "Si", "Si", "Si", "Si", "Si", "Si", "Si", "Si", "Si", "Si", "Si", "Si", "Si", "Si", "H", "H", "H", "H", "H", "H", "H", "H", "H", "H", "H", "H", "H", "H", "H", "H", "Si", "Si", "Si", "Si", "Si", "Si", "Si", "Si", "Si", "Si", "Si", "Si", "Si", "Si", "Si", "Si", "Si", "Si", "Si", "Si", "Si", "Si", "Si", "Si", "Si", "Si", "Si", "Si", "Si", "Si", "Si", "Si", "Si", "Si", "Si", "Si", "Si", "Si", "Si", "Si", "Cl", "Cl", "Cl", "Cl", "Cl", "Cl", "Cl", "Cl"], "positions": [[5.436, 5.436, 2.928], [8.154, 8.154, 2.928], [5.436, 0.0, 2.928], [8.154, 2.718, 2.928], [0.0, 5.436, 2.928], [2.718, 8.154, 2.928], [0.0, 0.0, 2.928], [2.718, 2.718, 2.928], [9.513, 6.795, 4.287], [1.359, 9.513, 4.287], [9.513, 1.359, 4.287], [1.359, 4.077, 4.287], [4.077, 6.795, 4.287], [6.795, 9.513, 4.287], [4.077, 1.359, 4.287], [6.795, 4.077, 4.287], [4.622, 4.638, 2.007], [6.25, 6.233, 2.007], [7.356, 7.339, 2.007], [8.951, 8.968, 2.007], [4.644, 10.056, 2.0], [6.227, 0.815, 2.0], [7.338, 1.927, 2.0], [8.969, 3.509, 2.0], [0.791, 6.251, 2.0], [10.08, 4.62, 2.0], [3.533, 8.945, 2.0], [1.903, 7.362, 2.0], [0.814, 0.798, 2.007], [10.057, 10.074, 2.007], [1.92, 1.904, 2.007], [3.515, 3.532, 2.007], [8.174, 5.416, 5.644], [0.024, 8.13, 5.644], [8.134, 0.02, 5.644], [10.848, 2.742, 5.644], [2.698, 5.456, 5.644], [5.412, 8.178, 5.644], [2.738, 10.852, 5.645], [5.46, 2.694, 5.644], [1.361, 6.793, 7.079], [4.075, 9.514, 7.079], [1.357, 1.361, 6.923], [4.079, 4.075, 6.923], [6.793, 6.797, 6.923], [9.514, 9.511, 6.923], [6.796, 1.357, 7.079], [9.511, 4.078, 7.079], [0.0, 5.435, 8.475], [2.718, 8.153, 8.475], [0.0, 0.0, 8.244], [2.718, 2.718, 8.244], [5.436, 5.436, 8.244], [8.154, 8.153, 8.244], [5.436, 10.871, 8.475], [8.154, 2.717, 8.475], [4.142, 6.728, 9.725], [6.86, 9.446, 9.725], [4.011, 1.424, 9.725], [6.729, 4.142, 9.725], [9.446, 6.86, 9.724], [1.293, 9.578, 9.725], [9.578, 1.292, 9.725], [1.424, 4.01, 9.725], [3.222, 4.931, 10.937], [5.94, 7.648, 10.937], [2.215, 0.501, 10.939], [4.933, 3.22, 10.938], [7.651, 5.937, 10.939], [10.368, 8.656, 10.938], [8.657, 10.367, 10.938], [0.505, 2.212, 10.937], [5.431, 13.594, 12.873], [8.162, 10.863, 12.873], [5.444, 8.144, 12.872], [2.714, 0.004, 12.873], [10.881, 13.58, 12.872], [2.726, 5.426, 12.873], [-0.005, 8.159, 12.873], [8.149, 5.44, 12.873]], "held_atoms": [0, 1, 2, 3, 4, 5, 6, 7, 8, 9, 10, 11, 12, 13, 14, 15, 16, 17, 18, 19, 20, 21, 22, 23, 24, 25, 26, 27, 28, 29, 30, 31], "kicked_atoms": [64, 77], "direction_of_the_kick": [0, 0, 1], "moves_of_over_0.2_Å_by_the_end_of_the_trial_at_9.526_eV": {"Si 54": [-0.02, 0.04, 0.2], "Si 55": [-0.04, 0.02, 0.21], "Si 56": [-0.36, -0.19, -0.09], "Si 57": [-0.15, -0.06, 0.21], "Si 58": [0.09, 0.05, 0.3], "Si 59": [-0.06, -0.09, 0.3], "Si 60": [-0.17, 0.09, 0.11], "Si 61": [-0.09, 0.17, 0.11], "Si 62": [0.07, 0.15, 0.21], "Si 63": [0.19, 0.36, -0.09], "Si 64": [-0.28, 0.28, 4.6], "Si 65": [-0.33, -0.15, 0.08], "Si 66": [-0.02, 0.17, 0.13], "Si 67": [0.27, -0.27, 0.62], "Si 68": [-0.17, 0.02, 0.12], "Si 71": [0.14, 0.33, 0.08], "Cl 72": [0.75, -0.75, 0.24], "Cl 73": [0.26, -0.27, 0.18], "Cl 77": [1.12, -1.12, 4.09]}}, "run_times": ["r²SCAN relaxation in VASP (80 atoms): 339 s on 32 vCPUs (AMD EPYC).", "single point in VASP (r²SCAN), 8 runs (78 to 80 atoms): 126 to 934 s each on 32 vCPUs (AMD EPYC).", "single points of a free atom or molecule in VASP, in several spin states (r²SCAN), 4 runs (2 atoms): 38 to 79 s each on 16 vCPUs (AMD EPYC).", "a leg of a r²SCAN trajectory in VASP, 4 runs (80 atoms): 512 to 5,245 s each on 32 vCPUs (AMD EPYC, Intel Xeon).", "single points in VASP (r²SCAN, r²SCAN+rVV10, PBEsol, RPBE), 2 runs (78 to 80 atoms): 203 to 319 s each on 32 vCPUs (AMD EPYC).", "single points of a free atom or molecule in VASP, in several spin states (r²SCAN, r²SCAN+rVV10, PBEsol, RPBE) (2 atoms): 88 s on 16 vCPUs (AMD EPYC).", "r²SCAN single point in VASP, with Bader's charges by critic2 (80 atoms): 177 s on 32 vCPUs (AMD EPYC).", "single points in VASP (r²SCAN, HSE06), 2 runs (78 to 80 atoms): 1,002 to 1,708 s each on 32 vCPUs (AMD EPYC).", "single points of a free atom or molecule in VASP, in several spin states (r²SCAN, HSE06) (2 atoms): 65 s on 16 vCPUs (AMD EPYC)."]}